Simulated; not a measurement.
{"formula": "La8CoRh2Cu", "space_group": "P2/m", "property": "plasma frequency and Fermi velocity", "method": {"name": "r²SCAN", "program": "The DFT code and BoltzTraP2 26.3.1", "known_error": "In our tests on 28 metals, its plasma frequencies missed the measured ones by 13% in the median and were mostly too high, most of all in the magnets Fe and FeSn, at 1.7 and 2.6 times the measured."}, "notes": ["BoltzTraP2 interpolated the bands from 1161 irreducible k-points. The sums over the Fermi surface are at 300 K, without spin–orbit coupling. The plasma frequency is Drude's, unscreened. All electrons are taken to have one mean free path λ, which isn't calculated. Correlations that make electrons heavier are left out.", "These are the figures of the magnetic order that is given, and can change much with that order.", "The remaining notes are on the crystal's structure and ground state.", "r²SCAN puts the magnetic metals Cr, Fe and Co too low in energy beside many of their compounds, so one that has been made can seem unstable, most of all where that element is among its competing phases."], "caution": "The crystal's structure or ground state is in some doubt; see the notes after the results.", "structure": {"cell": {"a": 6.29, "b": 8.7, "c": 6.89, "beta": 92.47}, "sites": [["La", "2m", 0.3746, 0, 0.7391], ["La", "2n", 0.3889, 0.5, 0.7353], ["La", "4o", 0.1102, 0.2317, 0.2413], ["Co", "1a", 0, 0, 0], ["Rh", "2l", 0.5, 0.2508, 0.5], ["Cu", "1b", 0, 0.5, 0]], "relaxed_in": "r²SCAN", "starting_structure": "a calculated one from the Alexandria database"}, "values": {"plasma_frequency_eV": 2.09, "rms_fermi_velocity_1e5_m_per_s": 2.36, "resistivity_times_mean_free_path_1e-16_ohm_m2": 29.4, "lowest_plasma_frequency_eV": 1.88, "highest_plasma_frequency_eV": 2.34, "resistivity_times_mean_free_path_along_best_axis_1e-16_ohm_m2": 24.4, "resistivity_times_mean_free_path_along_worst_axis_1e-16_ohm_m2": 33.5, "spin_polarisation_of_current_percent": -3}, "ground_state": {"method": "r²SCAN", "program": "dft", "energy_above_hull_meV_per_atom": 90, "magnetic_order": "ferromagnetic"}, "notes_on_the_results": {"notes": ["The plasma frequency is 2.34 eV at 2° from the normal to the bc plane, 2.01 along b and 1.88 at 2° from c, with a root mean square of 2.09.", "The resistivity times λ is 24.4 × 10⁻¹⁶ Ω m² at 9° from the normal to the bc plane, 31.8 along b and 33.5 at 9° from c, with a harmonic mean of 29.4.", "The mean plasma frequency is 1.45 eV for the majority spin and 1.50 eV for the minority spin, which add in squares. In these sums the two spins have 0.52 and 0.42 states per eV and atom, with root-mean-square velocities of 2.19 and 2.54 × 10⁵ m/s. With one relaxation time, the current's spin polarisation is 3%, in favour of the minority spin.", "The remaining notes are on the crystal's structure and ground state.", "DFT often gives a metal weak moments that the real one lacks, so this one's may not be real."]}, "run_times": {"this_property": ["r²SCAN single point with band energies, 9 runs (12 atoms, 224 k-points, spin-polarised): from 90 s (bands at 65 k-points) to 3.4 min (bands at 168 k-points) on 16 vCPUs, summing to 21 min.", "BoltzTraP2, band interpolation and Boltzmann transport, 4 runs (12 atoms): from 5 s (16 bands, 65 irreducible k-points) to 10 s (18 bands, 1,161 irreducible k-points) on 4 vCPUs (AMD EPYC), summing to 25 s.", "Together these used 5.5 vCPU-hours."]}}